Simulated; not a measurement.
{"formula": "HfFeSn", "space_group": "Cmcm", "property": "Mössbauer parameters", "of": {"nucleus": "119Sn"}, "method": {"name": "r²SCAN", "program": "dft", "known_error": "In our tests its isomer shifts missed 27 measured ones by 0.12 mm/s on average, and its splittings were typically a quarter off, and too large for tin(II)."}, "notes": ["The parameters are for atoms at rest. Velocities are for the γ ray of 23.87 keV. The splitting has the sign of eQVzz, for the excited level's tabulated quadrupole moment Q of −132 mb (Stone, IAEA, INDC(NDS)-0833, 2021).", "The hyperfine field rests on the calculated magnetic order, leaves out its orbital and dipolar parts, and isn't given as a value. At Sb in Pd₂MnSb it was 15% too large (Phys. Rev. C 13, OSTI 7362589).", "The isomer shift is against CaSnO₃ or SnO₂, from the density at the nucleus by a straight line that is fitted to the measured shifts of 27 sites. How well it ranks similar crystals hasn't been tested.", "Spin–orbit coupling is left out, which can move the gradients at and beside Hf and Sn. In our tests it moved some heavy elements' by next to nothing, and Bi's in Bi₂Se₃ by over half.", "The gradients are those of the magnetic state, whose order, uneven filling of the orbitals or slight distortion can give a site a gradient or an asymmetry that the structure's symmetry forbids.", "Where the asymmetry is near 1, the signs and Vzz's axis say little.", "The remaining notes are on the crystal's structure and ground state.", "r²SCAN puts the magnetic metals Cr, Fe and Co too low in energy beside many of their compounds, so one that has been made can seem unstable, most of all where that element is among its competing phases.", "r²SCAN can give a metal moments that are too large, or that the real one lacks, and can choose the wrong order."], "caution": "The crystal's structure or ground state is in some doubt; see the notes after the results.", "structure": {"cell": {"a": 4.342, "b": 11.328, "c": 4.376}, "sites": [["Hf", "4c", 0, 0.1034, 0.25], ["Fe", "4c", 0, 0.7562, 0.25], ["Sn", "4c", 0, 0.3885, 0.25]], "relaxed_in": "r²SCAN", "starting_structure": "a calculated one from the Alexandria database"}, "values": {"sites": {"Sn": {"isomer_shift_mm_per_s": 1.49, "quadrupole_splitting_mm_per_s": -0.95, "Vzz_1e21_V_per_m2": 10.2, "asymmetry": 0.92, "Vzz_axis": "along b", "contact_hyperfine_field_T": null}}}, "ground_state": {"method": "r²SCAN", "program": "dft", "energy_above_hull_meV_per_atom": 127, "magnetic_order": "antiferromagnetic"}, "notes_on_the_results": {"notes": ["At Sn the calculation gives a contact hyperfine field of size 18.2 T.", "By Löwdin's projections, Sn's valence shell holds 1.31 s and 3.10 p electrons, of which the p orbital along the axis of Vzz holds 0.95 electrons, and the two across it 1.07 each on average. These counts move charge from anions to cations, so they compare only between sites with like neighbours, and to about 0.03 electron. In our tests an imbalance of under 0.2 electron followed the gradient poorly. In a few test crystals an s electron was worth about +3.6 mm/s of shift, and a p electron −0.4.", "The remaining notes are on the crystal's structure and ground state.", "Another structure of this formula, one built by analogy with a form of HfFeSi, in space group Pnma, lies 70 meV per atom below the crystal."]}, "run_times": {"this_property": ["r²SCAN single point with electric field gradients, 2 runs (12 atoms, spin-polarised): 54 s (384 k-points) and 63 s (880 k-points) on 16 vCPUs (Intel Xeon).", "r²SCAN single point (12 atoms, 576 k-points, spin-polarised): 84 s on 16 vCPUs (Intel Xeon).", "Together these used 54 vCPU-minutes."]}}